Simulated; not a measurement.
{"formula": "Y2ScMgO", "space_group": "P4/mmm", "property": "surface energy and work function", "of": {"face": "(1 0 0)", "terminations": ["YScO, with YMg at 2.44 Å beneath it as cut", "YMg, with YScO at 2.44 Å beneath it as cut"]}, "method": {"name": "r²SCAN on a slab", "program": "dft", "known_error": "In our r²SCAN tests, work functions were 0.2 eV too low on average and up to 0.7 (37 faces of 16 crystals), and five elements' mean surface energies within 21% of measurement; compounds' are untested."}, "notes": ["The surface stress is rough: in our test on one face of a metal, it went from 0.8 to 1.9 N/m with the mesh and the thickness.", "The slab's two sides differ, so its energy and stress are their means, and any pair of numbers is in the order of the terminations.", "The slab is bare and stoichiometric. A learned potential (PET-OMat) chose its cut and starting positions, from which r²SCAN relaxed it, with its middle held. A reconstruction may have been missed, and no other thickness was tried."], "structure": {"cell": {"a": 4.87, "c": 4.442}, "sites": [["Y", "2e", 0, 0.5, 0.5], ["Sc", "1a", 0, 0, 0], ["Mg", "1c", 0.5, 0.5, 0], ["O", "1b", 0, 0, 0.5]], "relaxed_in": "r²SCAN", "starting_structure": "a calculated one from the Alexandria database", "slab": {"atoms": 15, "thickness_A": 14.6, "surface_cell": {"a": 4.44, "b": 4.87, "gamma": 90.0}}}, "values": {"mean_surface_energy_J_per_m2": 1.08, "work_function_eV": [3.1, 3.13], "mean_tensile_surface_stress_averaged_over_directions_N_per_m": 1.4, "outer_atoms_move_out_from_slab_middle_A": [{"Y": 0.04, "Sc": 0.04, "O": -0.01}, {"Y": -0.06, "Mg": -0.14}]}, "ground_state": {"method": "r²SCAN", "program": "dft", "energy_above_hull_meV_per_atom": 35, "magnetic_order": "none"}, "notes_on_the_results": {"notes": ["The cut breaks 9.2 Sc–Mg (3.44 Å), 9.2 Y–Mg (3.30 Å), 9.2 Y–Sc (3.30 Å), 9.2 Y–Y (3.44 Å) and 4.6 Y–O (2.44 Å) bonds per nm², for the two new faces together."]}, "run_times": {"this_property": ["The learned potential PET-OMat, first guess at the structure, which DFT may not use (5 atoms): 6 s on 4 vCPUs (Intel Xeon).", "The learned potential PET-OMat, screening and relaxations of candidate slabs, 3 runs (at most 112 atoms): from 37 s (1 face) to 3.8 min (12 faces) on 16 vCPUs (AMD EPYC), summing to 5.3 min.", "r²SCAN relaxation in a fixed cell, 4 runs (cell with vacuum): from 15 s (15 atoms, 72 k-points, 4 steps) to 2.4 min (25 atoms, 54 k-points, 5 steps) on 16 vCPUs, summing to 4.0 min.", "r²SCAN single point, 5 runs: from 16 s (20 atoms, 144 k-points, cell with vacuum) to 2.2 min (50 atoms, 56 k-points, cell with vacuum) on 16 vCPUs, summing to 4.2 min.", "r²SCAN single point, 3 runs (5 atoms): from 22 s (2,184 k-points) to 34 s (1,976 k-points) on 4 vCPUs (Intel Xeon), summing to 78 s.", "Together these used 3.7 vCPU-hours.", "These runs were for 4 cuts of its faces together."]}}